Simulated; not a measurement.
{"formula": "RbSmO2", "space_group": "R-3m", "property": "band gap under pressure", "method": {"name": "r²SCAN, from cells of slightly less and more volume with the shape and atoms relaxed, at 0 K", "program": "our DFT code", "known_error": "In our tests of r²SCAN on nine mostly stiff crystals without moments, the gap's dE/d ln V was on average 1.0 eV from the measured one and its dE/dP 7 meV per GPa, though a soft crystal's error per GPa can be many times that; none of those tests used our PAW files with 4f in the core."}, "notes": ["With 4f held in the core, the band edges are those of the other electrons, and the real crystal may have a 4f level between them.", "The remaining notes are on the crystal's structure and ground state.", "Sm is calculated as trivalent, with its 4f electrons held in the core, so their moment and levels are left out. Its PAW file is pslibrary's, regenerated with an added f projector that was set by agreement with VASP.", "Sm's empty 4f level may really lie below the conduction band, and narrow the gap.", "The gap in r²SCAN is usually too narrow, unless a real 4f level lies inside it."], "caution": "Some of these results are doubtful; see the notes after them.", "values": {"gap_slope_with_pressure_meV_per_GPa": 5.3, "gap_slope_with_log_volume_eV": -0.43, "least_direct_gap_slope_with_log_volume_eV": 0.36, "hydrostatic_bulk_modulus_GPa": 80.7}, "structure": {"cell": {"a": 3.582, "c": 19.619}, "sites": [["Rb", "3a", 0, 0, 0], ["Sm", "3b", 0, 0, 0.5], ["O", "6c", 0, 0, 0.2267]], "relaxed_in": "r²SCAN", "starting_structure": "a measured one from the Crystallography Open Database"}, "ground_state": {"method": "r²SCAN", "program": "our DFT code", "energy_above_hull_meV_per_atom": 0, "band_gap_eV": 3.93, "magnetic_order_without_4f_moments": "none"}, "notes_on_the_results": {"notes": ["With 2% less and more volume (steps of 0.02 in ln V), and the shape and atoms relaxed, the pressure changes by +1.69 and −1.54 GPa, which is a bulk modulus of 80.7 GPa. Each 1% of volume changes a by 0.28% and c by 0.45%.", "The r²SCAN gap changes by +7 meV when squeezed and by −10 meV when stretched, so dE/d ln V is −0.43 eV and dE/dP is 5.3 meV per GPa.", "The least direct gap changes by −10 meV when squeezed and by +4 meV when stretched, so its dE/d ln V is 0.36 eV and its dE/dP is −4.5 meV per GPa. The two sides differ, so that slope is rough.", "A slope of under 1 eV in the volume is within the method's error, so even its sign is unsure."]}, "run_times": {"this_property": ["Our DFT code, r²SCAN relaxation in a fixed cell, 5 runs (4 atoms, 578 k-points): from 9 s (1 step) to 14 s (3 steps) on 4 vCPUs (AMD EPYC), summing to 57 s.", "Our DFT code, r²SCAN single point with band energies, 3 runs (4 atoms, 196 k-points, bands at 36 k-points): 5 to 6 s each on 4 vCPUs (AMD EPYC), summing to 17 s.", "Together these used 4.9 vCPU-minutes."]}}